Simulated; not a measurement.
{"series": "on amorphous Ta₂O₅ with 4.7 OH per nm²: AlEt₃ monomer loses one Et after another, the first as it arrives from the gas", "what_changes": "the number of ligands already lost", "about": "These values are gathered from the members' own records, and the series may have further members that aren't given here. A pair of members is compared in the methods that have both. The methods disagree on it if two put it in opposite orders, each by more than any stated margin, and it's otherwise too close to tell if one is within that margin. Signs are counted likewise. A percentage is null where the mean size is within the margin. Agreement between methods doesn't show that they're right.", "quantities": [{"quantity": "the barrier from the lowest earlier minimum on the surface to the saddle, in eV", "methods_and_checks": ["Plane-wave PAW DFT on slabs in the DFT code, with no zero-point terms. A learned potential proposed the structures, r²SCAN+rVV10 converged them, and any other method is a single point on those. This sort of step missed our check against measurements. Against 4 measured apparent activation energies, of silanes with silica's OH and of water with Al–CH₃, with zero-point terms added, r²SCAN+rVV10 was off by 0.27 eV on average (31% of their mean size), and too low in 2. On the same structures the error was 0.26 eV (30%) in HSE06-D3(BJ), 0.28 eV (33%) in rev-vdW-DF2, 0.48 eV (56%) in RPBE. Of 5 differences over 0.3 eV between those cases, r²SCAN+rVV10 had the right sign in 3, and was off by 0.45 eV (55%) on average. One reference was measured in supercritical CO₂, and one is our slope through two measured rates. No barrier of a metal precursor, or on a nitride, was checked. As a rough test of energies, one molecule's ligand exchanges in r²SCAN+rVV10 released this share of a whole cycle's measured heat, which includes the film's condensation: 72% for Al₂O₃. RPBE has no dispersion term, so can put a state that dispersion binds, as it does a large adsorbed molecule, far too high. The methods' agreement is therefore also counted without it."], "members": [{"member": "0", "note": "Its own record lists a doubt. It lies at whichever site of one amorphous patch its own search chose, so a difference from another member can be that of their sites.", "r²SCAN+rVV10": 0.29, "HSE06-D3(BJ)": 0.45, "rev-vdW-DF2": 0.2, "RPBE": 0.18, "ωB97M-V": 0.48}, {"member": "1", "note": "It lies at whichever site of one amorphous patch its own search chose, so a difference from another member can be that of their sites.", "r²SCAN+rVV10": 0.99, "HSE06-D3(BJ)": 1.08, "rev-vdW-DF2": 0.96, "RPBE": 1.0, "ωB97M-V": 1.17}], "agreement": {"margin": 0.03, "all methods but RPBE": {"on_each_member's_sign": {"agree": 2, "disagree": 0}, "on_each_pair's_order": {"agree": 1, "disagree": 0}}, "all methods": {"on_each_member's_sign": {"agree": 2, "disagree": 0}, "on_each_pair's_order": {"agree": 1, "disagree": 0}}, "HSE06-D3(BJ) against r²SCAN+rVV10": {"on_each_member's_sign": {"agree": 2, "disagree": 0}, "on_each_pair's_order": {"agree": 1, "disagree": 0}, "mean_difference": 0.125, "mean_absolute_difference_as_percent_of_the_mean_size": 19.5, "mean_absolute_difference_in_changes_between_members_as_percent_of_their_mean_size": 10.0}, "rev-vdW-DF2 against r²SCAN+rVV10": {"on_each_member's_sign": {"agree": 2, "disagree": 0}, "on_each_pair's_order": {"agree": 1, "disagree": 0}, "mean_difference": -0.06, "mean_absolute_difference_as_percent_of_the_mean_size": 9.4, "mean_absolute_difference_in_changes_between_members_as_percent_of_their_mean_size": 8.6}, "ωB97M-V against r²SCAN+rVV10": {"on_each_member's_sign": {"agree": 2, "disagree": 0}, "on_each_pair's_order": {"agree": 1, "disagree": 0}, "mean_difference": 0.185, "mean_absolute_difference_as_percent_of_the_mean_size": 28.9, "mean_absolute_difference_in_changes_between_members_as_percent_of_their_mean_size": 1.4}, "RPBE against r²SCAN+rVV10": {"on_each_member's_sign": {"agree": 2, "disagree": 0}, "on_each_pair's_order": {"agree": 1, "disagree": 0}, "mean_difference": -0.05, "mean_absolute_difference_as_percent_of_the_mean_size": 9.4, "mean_absolute_difference_in_changes_between_members_as_percent_of_their_mean_size": 17.1}}}, {"quantity": "the largest rise on the whole way from the reactants to the products, any desorption included, in eV", "methods_and_checks": ["Plane-wave PAW DFT on slabs in the DFT code, with no zero-point terms. A learned potential proposed the structures, r²SCAN+rVV10 converged them, and any other method is a single point on those. This sort of step missed our check against measurements. Against 4 measured apparent activation energies, of silanes with silica's OH and of water with Al–CH₃, with zero-point terms added, r²SCAN+rVV10 was off by 0.27 eV on average (31% of their mean size), and too low in 2. On the same structures the error was 0.26 eV (30%) in HSE06-D3(BJ), 0.28 eV (33%) in rev-vdW-DF2, 0.48 eV (56%) in RPBE. Of 5 differences over 0.3 eV between those cases, r²SCAN+rVV10 had the right sign in 3, and was off by 0.45 eV (55%) on average. One reference was measured in supercritical CO₂, and one is our slope through two measured rates. No barrier of a metal precursor, or on a nitride, was checked. As a rough test of energies, one molecule's ligand exchanges in r²SCAN+rVV10 released this share of a whole cycle's measured heat, which includes the film's condensation: 72% for Al₂O₃. RPBE has no dispersion term, so can put a state that dispersion binds, as it does a large adsorbed molecule, far too high. The methods' agreement is therefore also counted without it."], "members": [{"member": "0", "note": "Its own record lists a doubt. It lies at whichever site of one amorphous patch its own search chose, so a difference from another member can be that of their sites.", "r²SCAN+rVV10": 0.29, "HSE06-D3(BJ)": 0.45, "rev-vdW-DF2": 0.2, "RPBE": 0.18, "ωB97M-V": 0.48}, {"member": "1", "note": "It lies at whichever site of one amorphous patch its own search chose, so a difference from another member can be that of their sites.", "r²SCAN+rVV10": 0.99, "HSE06-D3(BJ)": 1.08, "rev-vdW-DF2": 0.96, "RPBE": 1.0, "ωB97M-V": 1.17}], "agreement": {"margin": 0.03, "all methods but RPBE": {"on_each_member's_sign": {"agree": 2, "disagree": 0}, "on_each_pair's_order": {"agree": 1, "disagree": 0}}, "all methods": {"on_each_member's_sign": {"agree": 2, "disagree": 0}, "on_each_pair's_order": {"agree": 1, "disagree": 0}}, "HSE06-D3(BJ) against r²SCAN+rVV10": {"on_each_member's_sign": {"agree": 2, "disagree": 0}, "on_each_pair's_order": {"agree": 1, "disagree": 0}, "mean_difference": 0.125, "mean_absolute_difference_as_percent_of_the_mean_size": 19.5, "mean_absolute_difference_in_changes_between_members_as_percent_of_their_mean_size": 10.0}, "rev-vdW-DF2 against r²SCAN+rVV10": {"on_each_member's_sign": {"agree": 2, "disagree": 0}, "on_each_pair's_order": {"agree": 1, "disagree": 0}, "mean_difference": -0.06, "mean_absolute_difference_as_percent_of_the_mean_size": 9.4, "mean_absolute_difference_in_changes_between_members_as_percent_of_their_mean_size": 8.6}, "ωB97M-V against r²SCAN+rVV10": {"on_each_member's_sign": {"agree": 2, "disagree": 0}, "on_each_pair's_order": {"agree": 1, "disagree": 0}, "mean_difference": 0.185, "mean_absolute_difference_as_percent_of_the_mean_size": 28.9, "mean_absolute_difference_in_changes_between_members_as_percent_of_their_mean_size": 1.4}, "RPBE against r²SCAN+rVV10": {"on_each_member's_sign": {"agree": 2, "disagree": 0}, "on_each_pair's_order": {"agree": 1, "disagree": 0}, "mean_difference": -0.05, "mean_absolute_difference_as_percent_of_the_mean_size": 9.4, "mean_absolute_difference_in_changes_between_members_as_percent_of_their_mean_size": 17.1}}}, {"quantity": "the reaction energy, in eV", "methods_and_checks": ["Plane-wave PAW DFT on slabs in the DFT code, with no zero-point terms. A learned potential proposed the structures, r²SCAN+rVV10 converged them, and any other method is a single point on those. This sort of step missed our check against measurements. Against 4 measured apparent activation energies, of silanes with silica's OH and of water with Al–CH₃, with zero-point terms added, r²SCAN+rVV10 was off by 0.27 eV on average (31% of their mean size), and too low in 2. On the same structures the error was 0.26 eV (30%) in HSE06-D3(BJ), 0.28 eV (33%) in rev-vdW-DF2, 0.48 eV (56%) in RPBE. Of 5 differences over 0.3 eV between those cases, r²SCAN+rVV10 had the right sign in 3, and was off by 0.45 eV (55%) on average. One reference was measured in supercritical CO₂, and one is our slope through two measured rates. No barrier of a metal precursor, or on a nitride, was checked. As a rough test of energies, one molecule's ligand exchanges in r²SCAN+rVV10 released this share of a whole cycle's measured heat, which includes the film's condensation: 72% for Al₂O₃. RPBE has no dispersion term, so can put a state that dispersion binds, as it does a large adsorbed molecule, far too high. The methods' agreement is therefore also counted without it."], "members": [{"member": "0", "note": "Its own record lists a doubt. It lies at whichever site of one amorphous patch its own search chose, so a difference from another member can be that of their sites.", "r²SCAN+rVV10": -3.6, "HSE06-D3(BJ)": -3.67, "rev-vdW-DF2": -3.31, "RPBE": -2.52, "ωB97M-V": -3.59}, {"member": "1", "note": "It lies at whichever site of one amorphous patch its own search chose, so a difference from another member can be that of their sites.", "r²SCAN+rVV10": -0.81, "HSE06-D3(BJ)": -0.68, "rev-vdW-DF2": -0.84, "RPBE": -1.25, "ωB97M-V": -0.74}], "agreement": {"margin": 0.03, "all methods but RPBE": {"on_each_member's_sign": {"agree": 2, "disagree": 0}, "on_each_pair's_order": {"agree": 1, "disagree": 0}}, "all methods": {"on_each_member's_sign": {"agree": 2, "disagree": 0}, "on_each_pair's_order": {"agree": 1, "disagree": 0}}, "HSE06-D3(BJ) against r²SCAN+rVV10": {"on_each_member's_sign": {"agree": 2, "disagree": 0}, "on_each_pair's_order": {"agree": 1, "disagree": 0}, "mean_difference": 0.03, "mean_absolute_difference_as_percent_of_the_mean_size": 4.5, "mean_absolute_difference_in_changes_between_members_as_percent_of_their_mean_size": 7.2}, "rev-vdW-DF2 against r²SCAN+rVV10": {"on_each_member's_sign": {"agree": 2, "disagree": 0}, "on_each_pair's_order": {"agree": 1, "disagree": 0}, "mean_difference": 0.13, "mean_absolute_difference_as_percent_of_the_mean_size": 7.3, "mean_absolute_difference_in_changes_between_members_as_percent_of_their_mean_size": 11.5}, "ωB97M-V against r²SCAN+rVV10": {"on_each_member's_sign": {"agree": 2, "disagree": 0}, "on_each_pair's_order": {"agree": 1, "disagree": 0}, "mean_difference": 0.04, "mean_absolute_difference_as_percent_of_the_mean_size": 1.8, "mean_absolute_difference_in_changes_between_members_as_percent_of_their_mean_size": 2.2}, "RPBE against r²SCAN+rVV10": {"on_each_member's_sign": {"agree": 2, "disagree": 0}, "on_each_pair's_order": {"agree": 1, "disagree": 0}, "mean_difference": 0.32, "mean_absolute_difference_as_percent_of_the_mean_size": 34.5, "mean_absolute_difference_in_changes_between_members_as_percent_of_their_mean_size": 54.5}}}]}